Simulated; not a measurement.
{"step": "SiH(CH3)3* → SiH(CH3)2* + CH3*", "covered_by": "CH3*, 8 in the cell, or 7.1 a nm²", "face": "Mo(110)", "about": "Part of a network of reactions for the thermal atomic layer deposition of Mo on itself. The slab was cut from the crystal at rev-vdW-DF2's lattice (a = 3.149 Å), and is 6.7 Å thick, with its lowest 50% of atoms held. In rev-vdW-DF2's tests of this slab with Cl, CO and an adatom, a finer k-mesh than the energies' moved an energy of adsorption by up to 0.03 eV (1.5%), a wider cell (where the site was the same) by 0.02 eV (0.8%), and more held layers by 0.02 eV (0.9%), where the percentages are of those energies' mean size. ", "method": "Plane-wave PAW DFT in our DFT code. rev-vdW-DF2 made the structures and vibrations, from starts that learned potentials proposed, and r²SCAN+rVV10, optB88-vdW and RPBE are single points on those structures. optB88-vdW is close kin to rev-vdW-DF2, so their agreement shows little. RPBE has no dispersion, so it binds large fragments too weakly, to the slab and to each other. A star marks what is adsorbed. Energies are electronic, with no zero-point energy unless they say so. PET-MAD ran with D3 dispersion. The slab is Mo64, with its lowest 32 atoms held, in a cell of 1.12 nm² by 27.5 Å, with a dipole correction. Its k-mesh is 2×2 shifted for structures and 3×3 for energies, which are extrapolated from a Gaussian smearing of 0.2 eV. Each energy had a search for lower electronic states. rev-vdW-DF2's also tested for a magnet, and the other methods have spin only where it found one. In a bond or a structure the slab's atoms are marked (s) and the layer's (l), and z is from the slab's highest atom under the layer alone. Atoms count as bonded within 1.22 times the sum of their covalent radii plus 0.1 Å, and hollows of different stacking aren't told apart. Wavenumbers are with the slab held still, so by the reduced mass the stretch of a bond to one of its atoms is too low, by up to about half where that atom is much the lighter. The layer is held still too, so the stretch of a heavy atom's bond to one of its light atoms can be several times too low. The layer's copies are spectators, and whatever the equation names is added to them. Every structure has that same count, which stay whole on the slab but are arranged anew, and its energy is taken against the layer alone, as its own search arranged it, which needn't be the lowest way. What is added can squeeze the spectators into the rest of a small cell, which can cost more than on a wide face at this coverage. Only a metal atom that is added, bare or in a complex, may bond to spectators, and not if one of its ligands is their like. Any other bond to one counts as another species, and so as another step. Whether such a layer would form, or last at a process's temperature, isn't tested here. Each reactant and product is at its lowest found, in a cell of its own with the whole layer. But SiH(CH3)3* was sought by landing the free molecule, so a lower form may lie behind a barrier. A path may pass through such a form, and the values still count from the given one.", "the_layer_alone_in_rev-vdW-DF2": {"copies_by_their_bonds": {"C to 2 Mo; H to 1 Mo": 3, "C to 3 Mo": 3, "C to 2 Mo": 2}}, "search": "The learned potential PET-MAD began 18 scans and 40 guesses with the bonds half made, tried tops in 112 further arrangements of the spectators, and refined the lowest. DFT tried 1 of its lowest paths, and a lower one may exist. Moves between sites, of the spectators too, are taken to be faster than the step.", "known_errors": ["Against 15 barriers of small molecules on Ru, Rh, Ir and NiAl, derived from measurements (three are those of functionals that match molecular beams, one of them RPBE), the mean absolute error was 0.41 eV (46% of the mean size) in rev-vdW-DF2, 0.50 (55%) in r²SCAN+rVV10, 0.35 (39%) in optB88-vdW and 0.16 (18%) in RPBE. On average rev-vdW-DF2 put the 7 from the gas 0.56 eV (77%) too low, the 5 splittings on the surface 0.29 eV (31%) too low and the 3 recombinations 0.28 eV (22%) too high. In rev-vdW-DF2, 29 differences between them of over 0.2 eV (0.87 on average) were 58% off, and 86% had the right sign. So rev-vdW-DF2 missed our pass mark (0.2 eV and 25%, with differences under 50% off and 85% right in sign). RPBE met it. Trends between faces are barely tested. No measured case had a halogen, a precursor or a large ligand, or was on Mo or a silicide.", "That check is of clean faces. Among spectators only two values were checked, water's binding among O on Ru and CO's barrier to burning among O on Rh (with 0.44 of a layer, against the measured 0.5), and the mean absolute error was 0.18 eV (20% of the mean size) in rev-vdW-DF2, 0.33 (37%) in r²SCAN+rVV10, 0.18 (21%) in optB88-vdW and 0.27 (30%) in RPBE. These are too few for a pass.", "A lower arrangement may exist. A fragment that is no step's reactant has seldom had such a start.", "Of 161 random states and tops on covered faces, a search twice as long from another seed found one lower by over 0.1 eV for 29 (18%), by 1.12 eV at most, and only a higher one for 25. It found one for 1 of the 2 that had none.", "In 14 random cases with no spin in the narrower cells, VASP's r²SCAN+rVV10 gave the saddles' heights over their two ends within 0.008 eV of this program's on average (1.0% of their mean size), and 0.04 eV at worst."], "outcome": "On the lowest proposed path DFT couldn't converge this step's saddle, so the barrier is only an estimate, which may be too high or too low. The top is no stationary point: DFT relaxed it with its reacting coordinates held where PET-MAD's path was highest, and with springs on any other bond within the adsorbate that was about to part. ", "top_above_the_reactants_eV": {"clean": {"rev-vdW-DF2": 0.67, "r²SCAN+rVV10": 0.61, "optB88-vdW": 0.88, "RPBE": 1.19}}, "top_above_the_free_molecule_eV": {"clean": {"rev-vdW-DF2": 0.25, "r²SCAN+rVV10": 0.07, "optB88-vdW": 0.39, "RPBE": 1.62}}, "in_rev-vdW-DF2": {"apart": {"SiH(CH3)3*": "it lies clear of the slab", "CH3*": "C to 2 Mo; H to 1 Mo"}, "at_the_top": {"bonds_to_the_slab_Å": {"C1–Mo(s)": [2.43], "Si5–Mo(s)": [2.52, 2.77], "H6–Mo(s)": [1.81]}, "own_bonds_Å": {"C1–Si5": 2.25, "Si5–H6": 1.77, "Si5–C7": 1.92, "Si5–C11": 1.93}, "bader_charge_e": -0.54, "bader_charges_e": {"C1": -0.56, "Si5": 1.8, "C7": -0.65, "C11": -0.66}, "work_function_eV": {"the_layer_alone": 3.7, "with_it": 3.8}, "wavenumbers_cm-1": "280i 98 139 164 206 216 243 258 268 307 338 365 444 477 494 604 635 678 728 756 776 835 872 1164 1223 1244 1352 1394 1407 1421 1428 1439 1614 2648 2905 2919 2934 2985 2996 3013 3044 3061", "to_the_nearest_spectators_Å": ["H2–H(l) 1.92", "H8–H(l) 1.97", "H6–H(l) 2.05"]}}, "notes": ["In RPBE the reactant lies above the free molecule at this structure, so barriers and rates from that state mean little there."], "doubts": ["Some of these results are doubtful; see the notes after them."], "notes_on_the_results": {"doubts": ["In rev-vdW-DF2 2 of 5 starts of SiH(CH3)3* on the clean face didn't stay as they were. The lowest of those became Si(CH3)3* + H*, 1.54 eV below the given state, which may be short-lived.", "On PET-MAD 35 of 112 starts of SiH(CH3)3* on the clean face broke up, so it may split as it lands. Its state is only the lowest that stayed whole."]}, "run_times": ["a search for a fragment's layers with the learned potential PET-MAD (128 atoms): 2,259 s on 16 vCPUs (AMD EPYC).", "anneals by molecular dynamics, and relaxations with a learned potential, and not DFT (96 atoms): 105 s on one shared H100.", "relaxations with a learned potential, and not DFT (96 atoms): 1 s on one shared H100.", "rev-vdW-DF2 relaxation of a slab in our DFT code, 5 runs (96 atoms): 73 to 165 s each on 16 vCPUs (AMD EPYC).", "rev-vdW-DF2 single point on a slab in our DFT code, with a search for lower electronic states, 4 runs (96 to 110 atoms): 129 to 502 s each on 16 vCPUs (AMD EPYC, Intel Xeon).", "a search for a fragment's poses with the learned potential PET-MAD (78 atoms): 502 s on 16 vCPUs (Intel Xeon).", "a search for a step's saddles with the learned potential PET-MAD, 2 runs (78 to 110 atoms): 1,346 to 4,380 s each on 16 vCPUs (AMD EPYC, Intel Xeon).", "a search for a fragment's poses among spectators with the learned potential PET-MAD (110 atoms): 479 s on 16 vCPUs (Intel Xeon).", "rev-vdW-DF2 search for a saddle and its ends in our DFT code, with the learned potential PET-MAD choosing the steps (110 atoms): 16,762 s on 16 vCPUs (Intel Xeon).", "r²SCAN+rVV10 single point on a slab in our DFT code, with a search for lower electronic states, 2 runs (96 to 110 atoms): 201 to 362 s each on 16 vCPUs (AMD EPYC, Intel Xeon).", "optB88-vdW single point on a slab in our DFT code, with a search for lower electronic states, 2 runs (96 to 110 atoms): 65 to 93 s each on 16 vCPUs (AMD EPYC, Intel Xeon).", "RPBE single point on a slab in our DFT code, with a search for lower electronic states, 2 runs (96 to 110 atoms): 137 to 157 s each on 16 vCPUs (Intel Xeon).", "rev-vdW-DF2 force constants of an adsorbate by finite differences in our DFT code, 3 runs (110 atoms): 511 to 1,823 s each on 16 vCPUs (AMD EPYC, Intel Xeon)."]}